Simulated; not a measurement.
{"formula": "Li3CeSb2", "space_group": "P-3m1", "property": "phonon spectrum", "method": {"name": "harmonic phonons by finite displacements in r²SCAN", "program": "The DFT code for the forces and phonopy 4.13 for the interpolation, with our own scripts for the force constants and sums", "known_error": "In our tests of r²SCAN on magnetic insulators, mostly with a U, the highest optical frequency at Γ, without any longitudinal shift, was typically 1% from the measured one and at worst 35% (17 crystals), and the entropy, which lacks the spins' part, up to 22% too low (4)."}, "notes": ["The force constants are from frozen waves at 6 distinct wavevectors, on a superlattice that is at least 9 Å across.", "Its magnetic state has less symmetry than its space group, as has any distortion that comes with it, which can split modes, and where it makes two kinds of one named point, the softer is listed.", "On a superlattice under 10 Å across the displacements may be off by 5% or more, since it has few of the long waves on which they rest.", "The sums over the modes are given whether or not the crystal survives to each temperature, and leave out anharmonicity, thermal expansion and the spins' part.", "An instability between the calculated wavevectors could be missed, as could a weak one to a uniform strain.", "The Debye temperature is that of a Debye spectrum with the same mean frequency, and can lie far from the usual one, which rests on the sound waves.", "The dispersion's lines are in the reciprocal axes of the conventional cell, and run from Γ up to the wave that doubles the primitive cell. A point with * is interpolated, which is least sure for the lowest branches, and can make a real mode imaginary. On a superlattice under 10 Å across, a low mode with * can be off by half or more, as one was in our test of HfVGe. The moments make some equivalent directions unlike. Each line is only one of those, and its indices don't say which. Without the LO–TO splitting, its longitudinal modes may be too low at ζ = 0, and any interpolated point is less sure.", "The values leave out spin–orbit coupling.", "The remaining notes are on the crystal's structure and ground state.", "r²SCAN leaves the 4f electron of trivalent Ce at the Fermi level, which can make an insulator a metal. A partly filled 4f shell has several states in r²SCAN, and a calculation can end in one that is up to 0.1 eV per atom above the lowest.", "In our tests on intermetallic compounds and pnictides of trivalent Ce, HSE06 narrowed the gap in over a third, and widened it in most others. So the gap in r²SCAN can be too wide as well as too narrow.", "r²SCAN can choose the wrong magnetic order, or give one to a crystal that really has none."], "caution": "Some of these results are doubtful; see the notes after them.", "structure": {"cell": {"a": 4.619, "c": 7.419}, "sites": [["Li", "1a", 0, 0, 0], ["Li", "2d", "1/3", "2/3", 0.1426], ["Ce", "1b", 0, 0, 0.5], ["Sb", "2d", "1/3", "2/3", 0.7562]], "relaxed_in": "r²SCAN", "starting_structure": "a calculated one from the Materials Project"}, "values": {"has_imaginary_modes": false, "highest_frequency_cm-1": 386, "optical_frequencies_at_gamma_cm-1": [88, 88, 103, 103, 115, 120, 192, 192, 236, 280, 296, 356, 356, 373, 373], "frequencies_at_zone_boundary_cm-1": {"A": [43, 43, 73, 73, 79, 93, 108, 108, 154, 194, 194, 238, 285, 319, 356, 356, 374, 374], "L": [65, 70, 87, 90, 92, 101, 120, 123, 129, 187, 189, 200, 286, 309, 350, 368, 379, 384], "M": [72, 80, 85, 89, 95, 97, 113, 124, 127, 187, 192, 203, 283, 303, 350, 364, 380, 386]}, "dispersion_cm-1": {"(ζ, 0, 0)": {"ζ = 0": [0, 0, 0, 88, 88, 103, 103, 115, 120, 192, 192, 236, 280, 296, 356, 357, 373, 373], "ζ = 1/8*": [26, 28, 47, 85, 89, 104, 104, 115, 121, 192, 194, 230, 284, 293, 355, 359, 374, 375], "ζ = 1/4*": [50, 53, 80, 81, 93, 104, 104, 114, 125, 190, 198, 216, 288, 293, 353, 361, 377, 377], "ζ = 3/8*": [70, 70, 81, 88, 98, 102, 107, 119, 128, 188, 199, 202, 284, 301, 351, 363, 379, 383], "ζ = 1/2": [72, 80, 85, 89, 95, 97, 113, 124, 127, 187, 192, 203, 283, 303, 350, 364, 380, 386]}, "(ζ, ζ, 0)": {"ζ = 0": [0, 0, 0, 88, 88, 103, 103, 115, 120, 192, 192, 236, 280, 296, 356, 357, 373, 373], "ζ = 1/6*": [48, 68, 83, 90, 90, 101, 108, 115, 125, 189, 199, 211, 288, 293, 357, 361, 371, 382], "ζ = 1/4*": [65, 83, 86, 92, 97, 110, 114, 115, 124, 188, 196, 199, 286, 293, 361, 365, 373, 385], "ζ = 1/3*": [70, 80, 80, 108, 110, 111, 111, 116, 116, 190, 194, 194, 288, 288, 361, 370, 380, 380], "ζ = 1/2": [72, 80, 85, 89, 95, 97, 113, 124, 127, 187, 192, 203, 283, 303, 350, 364, 380, 386]}, "(0, 0, ζ)": {"ζ = 0": [0, 0, 0, 88, 88, 103, 103, 115, 120, 192, 192, 236, 280, 296, 356, 357, 373, 373], "ζ = 1/8*": [14, 14, 26, 86, 86, 104, 104, 116, 123, 192, 192, 236, 281, 300, 356, 356, 374, 374], "ζ = 1/4*": [28, 28, 49, 81, 81, 106, 106, 109, 136, 193, 193, 237, 283, 308, 356, 356, 374, 374], "ζ = 3/8*": [38, 38, 68, 76, 76, 100, 107, 107, 149, 193, 193, 238, 284, 316, 356, 356, 374, 374], "ζ = 1/2": [43, 43, 73, 73, 79, 93, 108, 108, 154, 194, 194, 238, 285, 319, 356, 356, 374, 374]}}, "density_of_states": {"bin_width_cm-1": 20, "percent_of_modes": [0, 1, 3, 10, 13, 16, 7, 0, 0, 13, 3, 1, 0, 0, 9, 2, 0, 5, 12, 5]}, "mean_frequency_cm-1": 195, "mean_frequency_by_element_cm-1": {"Li": 290, "Ce": 98, "Sb": 100}, "debye_temperature_of_the_mean_frequency_K": 374, "widest_gap_cm-1": 42, "branch_groups": [{"branches": 9, "range_cm-1": [0, 154], "kinetic_energy_percent": {"Sb": 64, "Ce": 33}}, {"branches": 3, "range_cm-1": [186, 238], "kinetic_energy_percent": {"Li": 93}}, {"branches": 2, "range_cm-1": [280, 319], "kinetic_energy_percent": {"Li": 98}}, {"branches": 4, "range_cm-1": [350, 386], "kinetic_energy_percent": {"Li": 99}}], "zero_point_energy_meV_per_atom": 36.2, "vibrational_free_energy_meV_per_atom": {"50 K": 36, "100 K": 32, "200 K": 13, "298 K": -16, "600 K": -146, "1000 K": -377}, "vibrational_entropy_J_per_K_mol_atoms": {"50 K": 3.9, "100 K": 11.4, "200 K": 23.7, "298 K": 32.4, "600 K": 49.0, "1000 K": 61.5}, "isochoric_heat_capacity_J_per_K_mol_atoms": {"50 K": 7.5, "100 K": 14.4, "200 K": 20.6, "298 K": 22.7, "600 K": 24.3, "1000 K": 24.7}, "isochoric_specific_heat_at_298_K_J_per_g_K": 0.337, "mean_on_site_force_constant_N_per_m": {"Li": 37, "Ce": 88, "Sb": 83}, "rms_displacement_along_one_axis_at_298_K_Å": {"Li": 0.147, "Ce": 0.089, "Sb": 0.093}, "rms_displacement_along_one_axis_at_0_K_Å": {"Li": 0.097, "Ce": 0.037, "Sb": 0.039}, "rms_displacement_by_axis_at_298_K_Å": {"Li": {"c": 0.154, "perpendicular to c": 0.143}, "Ce": {"c": 0.087, "perpendicular to c": 0.089}, "Sb": {"c": 0.095, "perpendicular to c": 0.092}}}, "ground_state": {"method": "r²SCAN", "program": "dft", "energy_above_hull_meV_per_atom": 0, "magnetic_order": "antiferromagnetic"}, "notes_on_the_results": {"notes": ["No Born charges could be had, so the LO–TO splitting is left out near Γ, and the top of each band of modes may be too low. So may the highest frequency, and any gap between the bands may be too wide or not be real.", "The zone's boundary is listed only where a wave doubles the cell. The softest mode there has 53% of its kinetic energy on Sb and 45% on Ce, and moves the atoms mostly perpendicular to c. Ce moves furthest.", "The forces are those of its calculated antiferromagnetic order at 0 K."]}, "run_times": {"this_property": ["r²SCAN single point, 58 runs (spin-polarised): from 46 s (12 atoms, 192 k-points) to 22 min (24 atoms, 96 k-points) on 16 vCPUs, summing to 4.5 h.", "PBEsol+U single point, 4 runs (12 atoms, spin-polarised): from 10 s (24 k-points, light settings) to 4.5 min (36 k-points) on 4 vCPUs (AMD EPYC), summing to 6.5 min.", "PBEsol+U single point (12 atoms, 320 k-points, spin-polarised): 32 s on 16 vCPUs (AMD EPYC).", "PBEsol+U search for the lowest filling of the orbitals, 2 runs (12 atoms, 8 k-points, spin-polarised, light settings): 12 to 60 s each on 4 vCPUs (AMD EPYC).", "PBEsol+U relaxation (12 atoms, 144 k-points, spin-polarised, 6 steps): 58 s on 16 vCPUs (AMD EPYC).", "PBEsol+U single point with band energies, 2 runs (12 atoms, 320 k-points, spin-polarised): 27 s (bands at 34 k-points) and 42 s (bands at 252 k-points) on 16 vCPUs (AMD EPYC).", "phonopy, phonon spectrum and thermal properties from given force constants (6 atoms): 1 s on 4 vCPUs (AMD EPYC).", "phonopy, phonon density of states from given force constants (6 atoms): 2 s on 4 vCPUs (AMD EPYC).", "phonopy, phonon dispersion from given force constants (6 atoms): 1 s on 4 vCPUs (AMD EPYC).", "Together these used 73 vCPU-hours."]}}